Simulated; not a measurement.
{"formula": "Cs2Pd3S4", "space_group": "P6_3/mmc", "property": "spin–orbit splittings at the band edges", "method": {"name": "r²SCAN with spin–orbit coupling", "program": "dft", "known_error": "In our tests on 11 semiconductors with no atom heavier than tellurium, r²SCAN's split-off energies were typically 5% under the measured ones (in Carrier and Wei, arXiv:cond-mat/0403409), while its gaps are usually too narrow, and its spin splittings have had only one test against measurement (Sakano et al., arXiv:1205.3005)."}, "notes": ["The bands, and so the gap, were made self-consistent with spin–orbit coupling, with no atom moved.", "The crystal has an inversion, which with time reversal keeps every level twofold, so no band's spins are split.", "Coordinates of k are in the reciprocal axes of the conventional cell.", "The remaining notes are on the crystal's structure and ground state.", "The gap in r²SCAN+rVV10 is typically 20 to 30% too narrow, by our tests."], "values": {"r²SCAN_gap_without_the_coupling_eV": 1.59, "r²SCAN_gap_with_the_coupling_eV": 1.56, "valence_top_at": "Γ", "conduction_bottom_at": "near k = (0.19, 0.19, 0)", "valence_spin_splitting_meV": 0, "valence_spin_splitting_coefficient_α_eV_Å": 0, "conduction_spin_splitting_meV": 0, "conduction_spin_splitting_coefficient_α_eV_Å": 0}, "structure": {"cell": {"a": 6.195, "c": 14.728}, "sites": [["Cs", "4f", "1/3", "2/3", 0.0947], ["Pd", "6h", 0.8337, 0.6674, 0.25], ["S", "4e", 0, 0, 0.1462], ["S", "4f", "1/3", "2/3", 0.6459]], "relaxed_in": "r²SCAN+rVV10", "starting_structure": "a guess, made by putting other elements into another crystal's structure, and relaxing or resizing it with learned potentials"}, "ground_state": {"method": "r²SCAN+rVV10", "program": "dft", "energy_above_hull_meV_per_atom": 10, "magnetic_order": "none"}, "notes_on_the_results": {"notes": ["Without the coupling, neither edge is a threefold level that lies clear of the other bands, so no split-off energy is given.", "The remaining notes are on the crystal's structure and ground state.", "The crystal lies 10 meV per atom above another structure of this formula, one from the Materials Project in space group Fmmm."]}, "run_times": {"this_property": ["r²SCAN single point, 2 runs (18 atoms): 12 s (32 k-points) and 18 s (108 k-points) on 4 vCPUs (Intel Xeon).", "r²SCAN single point with band energies, 2 runs (18 atoms, 32 k-points): 13 s (bands at 27 k-points) and 14 s (bands at 41 k-points) on 16 vCPUs (Intel Xeon).", "r²SCAN+SOC single point with band energies (18 atoms, 32 k-points, with a search for the band edges over many further k-points): 21 s on 16 vCPUs (Intel Xeon).", "Together these used 15 vCPU-minutes."]}}